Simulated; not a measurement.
{"formula": "Fe2Pt9Zn", "space_group": "P4/mmm", "property": "Bader charges", "method": {"name": "r²SCAN, with Bader's analysis of the density", "program": "our DFT code", "known_error": "In our tests on over 100 crystals, our DFT code's and VASP's mean charges of an element differed by 0.01 e in the median, and by about 0.3 e at most, in perchlorates, where our DFT code's match a calculation with all the electrons."}, "notes": ["Sites are numbered by element in the order of the structure's list, and are given only where an element's atoms differ by 0.05 e or more.", "A Bader charge is not an oxidation state: in a salt it's usually smaller, and in an alloy it also counts how the atoms share the space.", "Our own script averages the atoms' charges, and gives any maximum of the density on a bond between two like atoms of a non-metal or metalloid to those atoms.", "Electrons between the atoms, as in an electride, count as an atom's unless the density has a maximum there.", "The values leave out spin–orbit coupling.", "The remaining notes are on the crystal's structure and ground state.", "r²SCAN can give a metal moments that are too large, or that the real one lacks, and can choose the wrong order."], "values": {"mean_charges_e": {"Fe": 1.06, "Pt": -0.32, "Zn": 0.79}, "charges_of_unlike_sites_e": {"Pt1": -0.29, "Pt2": -0.34, "Pt3": -0.34, "Pt4": -0.31}, "mean_basin_volumes_Å3": {"Fe": 9.4, "Pt": 16.4, "Zn": 9.8}}, "structure": {"cell": {"a": 3.883, "c": 11.678}, "sites": [["Fe", "2g", 0, 0, 0.3311], ["Pt", "1c", 0.5, 0.5, 0], ["Pt", "2e", 0, 0.5, 0.5], ["Pt", "2h", 0.5, 0.5, 0.3343], ["Pt", "4i", 0, 0.5, 0.1685], ["Zn", "1a", 0, 0, 0]], "relaxed_in": "r²SCAN", "starting_structure": "a calculated one from the Alexandria database"}, "ground_state": {"method": "r²SCAN", "program": "our DFT code", "energy_above_hull_meV_per_atom": 0, "magnetic_order": "antiferromagnetic"}, "run_times": {"this_property": ["Our DFT code, r²SCAN single point with Bader charges (24 atoms, 400 k-points, spin-polarised): 1.9 min on 16 vCPUs (AMD EPYC)."]}}